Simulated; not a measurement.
{"formula": "Ni3CuN", "space_group": "Pm-3m", "property": "plasma frequency and Fermi velocity", "method": {"name": "r²SCAN", "program": "The DFT code and BoltzTraP2 26.3.1", "known_error": "In our tests on 28 metals, its plasma frequencies missed the measured ones by 13% in the median and were mostly too high, most of all in the magnets Fe and FeSn, at 1.7 and 2.6 times the measured."}, "notes": ["BoltzTraP2 interpolated the bands from 146 irreducible k-points. The sums over the Fermi surface are at 300 K, without spin–orbit coupling. The plasma frequency is Drude's, unscreened. All electrons are taken to have one mean free path λ, which isn't calculated. Correlations that make electrons heavier are left out.", "These are the figures of the magnetic order that is given, and can change much with that order."], "caution": "The crystal's structure or ground state is in some doubt; see the notes after the results.", "structure": {"cell": {"a": 3.702}, "sites": [["Ni", "3c", 0, 0.5, 0.5], ["Cu", "1a", 0, 0, 0], ["N", "1b", 0.5, 0.5, 0.5]], "relaxed_in": "r²SCAN", "starting_structure": "a calculated one from the Materials Project"}, "values": {"plasma_frequency_eV": 3.97, "rms_fermi_velocity_1e5_m_per_s": 3.11, "resistivity_times_mean_free_path_1e-16_ohm_m2": 10.3, "spin_polarisation_of_current_percent": 2}, "ground_state": {"method": "r²SCAN", "program": "dft", "energy_above_hull_meV_per_atom": 0, "magnetic_order": "ferromagnetic"}, "notes_on_the_results": {"notes": ["The mean plasma frequency is 2.84 eV for the majority spin and 2.78 eV for the minority spin, which add in squares. In these sums the two spins have 0.18 and 0.46 states per eV and atom, with root-mean-square velocities of 4.18 and 2.56 × 10⁵ m/s. With one relaxation time, the current's spin polarisation is 2%, in favour of the majority spin.", "The remaining notes are on the crystal's structure and ground state.", "DFT often gives a metal weak moments that the real one lacks, so this one's may not be real."]}, "run_times": {"this_property": ["r²SCAN single point with band energies, 3 runs (5 atoms, 13×13×13 k-mesh, spin-polarised): from 14 s (bands at 70 k-points) to 24 s (bands at 320 k-points) on 4 vCPUs (AMD EPYC), summing to 55 s.", "BoltzTraP2, band interpolation and Boltzmann transport, 2 runs (5 atoms, 11 bands): 6 s (70 irreducible k-points) and 8 s (146 irreducible k-points) on 4 vCPUs (Intel Xeon).", "Together these used 4.6 vCPU-minutes."]}}